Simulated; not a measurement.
{"material": "MgIr2", "space_group": "P6_3/mmc (194)", "method": "Plane-wave PAW DFT in our DFT code, on a perfect, fully ordered crystal, which may really be disordered, or stable only at another pressure or temperature. The main method, r²SCAN, relaxed it at 0 K within its space group, and searched its primitive cell for a lower electronic or magnetic state. Its Fermi surface is in r²SCAN, PBEsol, LAK (the meta-GGA of Lebeda, Aschebrock and Kümmel), HSE06 and r²SCAN with spin–orbit coupling, all from that structure and any moments, with no further search. Spin–orbit coupling is left out unless it's named. The interpolated bands were cut into sheets at a row of energies, for a thermal mean at 295 K, and Chambers's formula was summed over the electrons' semiclassical orbits on them, without magnetic breakdown. Except in any section on phonons, the scattering isn't calculated. Every state is assumed to have either the same mean free path λ or the same relaxation time, whose size then cancels from the weak-field Hall coefficient. In r²SCAN, PBEsol, LAK, HSE06 and r²SCAN with spin–orbit coupling the sheets are the program's coarser ones, since the run with the usual ones failed. The Hall tensors for assumed scattering in r²SCAN, PBEsol, LAK, HSE06 and r²SCAN with spin–orbit coupling, at 295 K, and any bands' parts of them, come instead from further runs, in which our own code summed the weak-field limit of Chambers's formula over the sheets' triangles, with no orbits. Those sheets were cut at the usual accuracy, though in PBEsol, LAK, HSE06 and r²SCAN with spin–orbit coupling without the program's optional refinement.", "definitions": "The Hall tensor R is that of E = (R B) × J, and is negative for electrons. Its mean is a third of its trace. The Hall density is 1/|eR|, from that mean, and counts the carriers only for a single round pocket. ρλ is the resistivity times an equal path, and its mean is that of the mean conductivity. The Hall mobility is the size of the mean R over the mean resistivity, so in an anisotropic metal it mixes directions. It's left out where the anisotropy is extreme, or puts it above the mobility for every choice of axes. The ballistic conductance is per area of the named plane. x lies along a, y in the plane of a and b, and z at right angles to both.", "tests": "Our tests, as shares of a Hall tensor's largest component (or of 0.5e-10 m³/C, if that is more), for assumed scattering: in the main method, finer meshes and sheets moved about 4,000 metals' tensors at 0 K by a median 0.3%, about one in 100 by over 10%, and the worst by 56%. Our own sum over the triangles stands in for the orbits where the usual sheets failed, where ρλ differs over tenfold between directions, or where the tensors at 0 and 295 K lie very far apart. In PBEsol, VASP with BoltzTraP2 repeated 131 cells of up to 8 atoms within a median 2.5% for equal paths and 5% for equal times, though a tenth were over about 20% off, and the worst 73%. The finer settings moved the mean transverse magnetoresistance at 100 T nm by a median 0.3% of itself and up to 20%, where it's over 0.001%. HSE06's k-mesh is twice as coarse as the others', and neither it nor the phonons' meshes were tested.", "lab_check": "Our Hall coefficients missed their lab check, which was fixed beforehand for equal paths. In 15 nonmagnetic compounds at room temperature, two of them silicides and none an aluminide, the main method's differed from the measured ones by a median 59%, with one sign wrong, and 5 of 14 elements' signs were wrong too. For equal times the compounds' differed by 57%, with no sign wrong. With the phonons' own scattering they differed by 39%, with no sign wrong, in the 14 that gave a value. Most of the measurements are of films or were read off figures, and three doubtful ones were left out. Other studies of three of our worst misses, which we looked for only afterwards, differ from those used by up to tenfold and lie nearer to ours, so these figures may overstate our errors up to twofold.", "series": ["The Ir–Mg system: Hall coefficients"], "doubts": ["Some of these results are doubtful; see the notes after them."], "with_the_phonons'_scattering": "Its phonons weren't calculated, so its stability is unchecked too.", "Hall_coefficient_at_295_K_for_assumed_scattering_1e-10_m3_C": {"r²SCAN": {"equal_mean_free_paths": {"field along a": 2.64, "field along c": 2.09, "mean": 2.46}, "equal_relaxation_times": {"field along a": 1.91, "field along c": 5.14, "mean": 2.98}}, "PBEsol": {"equal_mean_free_paths": {"field along a": 2.55, "field along c": 2.32, "mean": 2.48}, "equal_relaxation_times": {"field along a": 1.9, "field along c": 5.19, "mean": 3.0}}, "LAK": {"equal_mean_free_paths": {"field along a": 2.62, "field along c": 2.1, "mean": 2.45}, "equal_relaxation_times": {"field along a": 1.89, "field along c": 5.38, "mean": 3.05}}, "HSE06": {"equal_mean_free_paths": {"field along a": 3.1, "field along c": 1.46, "mean": 2.55}, "equal_relaxation_times": {"field along a": 1.73, "field along c": 3.78, "mean": 2.41}}, "r²SCAN with spin–orbit coupling": {"equal_mean_free_paths": {"field along a": 0.1, "field along c": 4.12, "mean": 1.44}, "equal_relaxation_times": {"field along a": 0.883, "field along c": 9.02, "mean": 3.59}}}, "its_mean_for_equal_paths": {"sign": "All 5 methods with a value have it positive, though they share that assumption.", "range_across_methods_1e-10_m3_C": 1.11, "as_percent_of_their_mean_size": 49.0}, "from_that_mean": {"r²SCAN": {"sign": "as of holes", "Hall_density_1e22_per_cm3": 2.54, "Hall_density_per_atom": 0.411, "Hall_mobility_for_each_nm_of_path_cm2_V_s": 2.25}, "PBEsol": {"sign": "as of holes", "Hall_density_1e22_per_cm3": 2.52, "Hall_density_per_atom": 0.407, "Hall_mobility_for_each_nm_of_path_cm2_V_s": 2.25}, "LAK": {"sign": "as of holes", "Hall_density_1e22_per_cm3": 2.55, "Hall_density_per_atom": 0.412, "Hall_mobility_for_each_nm_of_path_cm2_V_s": 2.22}, "HSE06": {"sign": "as of holes", "Hall_density_1e22_per_cm3": 2.45, "Hall_density_per_atom": 0.395, "Hall_mobility_for_each_nm_of_path_cm2_V_s": 2.41}, "r²SCAN with spin–orbit coupling": {"sign": "as of holes", "Hall_density_1e22_per_cm3": 4.34, "Hall_density_per_atom": 0.701, "Hall_mobility_for_each_nm_of_path_cm2_V_s": 1.04}}, "by_band_in_r²SCAN_for_equal_paths": {"about": "The bands near the Fermi level, upwards in energy, but for those with next to no part. Two that a screw axis sticks together on a face of the zone count as one.", "bands": [{"percent_of_the_conductivity": 11.7, "part_of_the_mean_Hall_coefficient_1e-10_m3_C": 1.44}, {"percent_of_the_conductivity": 42.8, "part_of_the_mean_Hall_coefficient_1e-10_m3_C": 1.74}, {"percent_of_the_conductivity": 45.4, "part_of_the_mean_Hall_coefficient_1e-10_m3_C": -0.728}]}, "magnetoresistance": {"about": "The rise of the resistivity in a field, in % and to no finer than 0.001, for equal paths. It depends only on the field times the path. A mean is over fields and currents along x, y and z. These values have no lab check.", "transverse_mean": {"r²SCAN": {"100 T nm": 2.5, "1000 T nm": 44.0}, "PBEsol": {"100 T nm": 2.6, "1000 T nm": 44.0}, "LAK": {"100 T nm": 2.6, "1000 T nm": 44.0}, "HSE06": {"100 T nm": 2.2, "1000 T nm": 44.0}, "r²SCAN with spin–orbit coupling": {"100 T nm": 0.72, "1000 T nm": 28.0}}, "longitudinal_mean": {"r²SCAN": {"100 T nm": 1.1, "1000 T nm": 15.0}, "PBEsol": {"100 T nm": 1.1, "1000 T nm": 15.0}, "LAK": {"100 T nm": 1.1, "1000 T nm": 15.0}, "HSE06": {"100 T nm": 1.0, "1000 T nm": 15.0}, "r²SCAN with spin–orbit coupling": {"100 T nm": 0.22, "1000 T nm": 8.5}}, "in_r²SCAN_at_100_T_nm": {"field along x": {"current along x": 1.3, "current along y": 2.7, "current along z": 1.7}, "field along y": {"current along x": 2.7, "current along y": 1.3, "current along z": 1.7}, "field along z": {"current along x": 3.3, "current along y": 3.3, "current along z": 0.69}}}, "Fermi_surface": {"r²SCAN": {"rho_lambda_1e-16_ohm_m2": {"along a": 10.7, "along c": 11.4, "mean": 10.9}, "mean_speed_1e5_m_s": 4.64, "ballistic_conductance_1e15_S_m2": {"(0001)": 0.614, "(10-10)": 0.672, "(11-20)": 0.679, "(10-11)": 0.704}}, "PBEsol": {"rho_lambda_1e-16_ohm_m2": {"along a": 11.0, "along c": 11.1, "mean": 11.0}, "mean_speed_1e5_m_s": 4.34, "ballistic_conductance_1e15_S_m2": {"(0001)": 0.627, "(10-10)": 0.657, "(11-20)": 0.664, "(10-11)": 0.694}}, "LAK": {"rho_lambda_1e-16_ohm_m2": {"along a": 10.9, "along c": 11.4, "mean": 11.0}, "mean_speed_1e5_m_s": 4.55, "ballistic_conductance_1e15_S_m2": {"(0001)": 0.611, "(10-10)": 0.661, "(11-20)": 0.667, "(10-11)": 0.693}}, "HSE06": {"rho_lambda_1e-16_ohm_m2": {"along a": 9.83, "along c": 12.6, "mean": 10.6}, "mean_speed_1e5_m_s": 5.8, "ballistic_conductance_1e15_S_m2": {"(0001)": 0.582, "(10-10)": 0.721, "(11-20)": 0.727, "(10-11)": 0.728}}, "r²SCAN with spin–orbit coupling": {"rho_lambda_1e-16_ohm_m2": {"along a": 15.4, "along c": 11.4, "mean": 13.8}, "mean_speed_1e5_m_s": 3.83, "ballistic_conductance_1e15_S_m2": {"(0001)": 0.588, "(10-10)": 0.496, "(11-20)": 0.491, "(10-11)": 0.542}}}, "at_0_K": {"Hall_coefficient_1e-10_m3_C": {"r²SCAN": {"equal_mean_free_paths": {"field along a": 2.29, "field along c": 1.52, "mean": 2.04}, "equal_relaxation_times": {"field along a": 1.85, "field along c": 5.49, "mean": 3.06}}}, "largest_change_of_a_component_with_finer_meshes_and_sheets_in_r²SCAN": {"equal_mean_free_paths": {"1e-10_m3_C": 0.008, "percent_of_the_largest_component": 0.4}, "equal_relaxation_times": {"1e-10_m3_C": 0.007, "percent_of_the_largest_component": 0.1}}}, "copper_calculated_likewise": {"Hall_coefficient_at_295_K_1e-10_m3_C": {"with_the_phonons'_scattering": {"r²SCAN": -0.399, "PBEsol": -0.389, "RPBE": -0.477}, "equal_mean_free_paths": {"r²SCAN": -0.357, "PBEsol": -0.358, "LAK": -0.35, "HSE06": -0.375}, "equal_relaxation_times": {"r²SCAN": -0.452, "PBEsol": -0.453, "LAK": -0.444, "HSE06": -0.472}}, "transverse_magnetoresistance_at_100_T_nm_percent": {"r²SCAN": 0.027, "PBEsol": 0.027, "LAK": 0.027, "HSE06": 0.028}}, "structure_in_r²SCAN": {"conventional_cell": {"lengths_A": [5.165, 5.165, 8.3944], "angles_deg": [90.0, 90.0, 120.0]}, "primitive_vectors_A": [[5.165, 0.0, 0.0], [-2.5825, 4.473, 0.0], [0.0, 0.0, 8.3944]], "fractional_sites": [["Mg", 0.3333, 0.6667, 0.0695], ["Mg", 0.6667, 0.3333, 0.5695], ["Mg", 0.6667, 0.3333, 0.9305], ["Mg", 0.3333, 0.6667, 0.4305], ["Ir", 0.0, 0.0, 0.0], ["Ir", 0.0, 0.0, 0.5], ["Ir", 0.8281, 0.6562, 0.25], ["Ir", 0.3438, 0.1719, 0.25], ["Ir", 0.8281, 0.1719, 0.25], ["Ir", 0.1719, 0.3438, 0.75], ["Ir", 0.6562, 0.8281, 0.75], ["Ir", 0.1719, 0.8281, 0.75]]}, "notes_on_the_results": {"doubts": ["In HSE06 the program warned of a possible lower state, with a gap or unpaired spins, though true metals can get that warning too. None was searched for."]}, "run_times": ["r²SCAN relaxation of the crystal, with a search for lower electronic states, in our DFT code (12 atoms): 104 s on 32 vCPUs (AMD EPYC).", "r²SCAN Fermi sheets at 295 K, with their orbits in a magnetic field, in our DFT code, in which at least one calculation stopped for want of memory: 58 s on 16 vCPUs (Intel Xeon).", "r²SCAN Fermi sheets at 295 K, with their orbits in a magnetic field, in our DFT code (12 atoms): 116 s on 16 vCPUs (AMD EPYC 9755).", "r²SCAN Fermi sheets at 0 K, with their orbits in a magnetic field, in our DFT code, 2 runs (12 atoms): 36 to 152 s each on 16 vCPUs (AMD EPYC, Intel Xeon).", "PBEsol Fermi sheets at 295 K, with their orbits in a magnetic field, in our DFT code, in which at least one calculation stopped for want of memory: 43 s on 16 vCPUs (AMD EPYC).", "PBEsol Fermi sheets at 295 K, with their orbits in a magnetic field, in our DFT code (12 atoms): 42 s on 16 vCPUs (AMD EPYC 9R45).", "LAK Fermi sheets at 295 K, with their orbits in a magnetic field, in our DFT code, in which at least one calculation stopped for want of memory: 68 s on 16 vCPUs (Intel Xeon).", "LAK Fermi sheets at 295 K, with their orbits in a magnetic field, in our DFT code (12 atoms): 77 s on 16 vCPUs (AMD EPYC 9755).", "HSE06 Fermi sheets at 295 K, with their orbits in a magnetic field, in our DFT code, in which at least one calculation stopped for want of memory: 210 s on 16 vCPUs (AMD EPYC 9755).", "HSE06 Fermi sheets at 295 K, with their orbits in a magnetic field, in our DFT code (12 atoms): 113 s on 16 vCPUs (Intel Xeon).", "r²SCAN with spin–orbit coupling Fermi sheets at 295 K, with their orbits in a magnetic field, in our DFT code, in which at least one calculation stopped for want of memory: 361 s on 16 vCPUs (Intel Xeon).", "r²SCAN with spin–orbit coupling Fermi sheets at 295 K, with their orbits in a magnetic field, in our DFT code (12 atoms): 95 s on 16 vCPUs (AMD EPYC).", "r²SCAN Fermi sheets at 295 K, for the sum over their triangles, in our DFT code (12 atoms): 273 s on 16 vCPUs (AMD EPYC).", "PBEsol Fermi sheets at 295 K, for the sum over their triangles, in our DFT code (12 atoms): 75 s on 16 vCPUs (Intel Xeon).", "LAK Fermi sheets at 295 K, for the sum over their triangles, in our DFT code (12 atoms): 104 s on 16 vCPUs (Intel Xeon).", "HSE06 Fermi sheets at 295 K, for the sum over their triangles, in our DFT code (12 atoms): 130 s on 16 vCPUs (Intel Xeon).", "r²SCAN with spin–orbit coupling Fermi sheets at 295 K, for the sum over their triangles, in our DFT code (12 atoms): 73 s on 16 vCPUs (AMD EPYC)."]}